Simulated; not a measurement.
{"formula": "TaRhB2", "space_group": "Pnma", "property": "relaxed structure and formation energy", "method": {"name": "r²SCAN", "program": "dft", "known_error": "On alloys and other crystals with few anions or none in our tests, it missed measured formation enthalpies by 0.05 eV per atom and volumes by 1.5% on average. Its competing phases and elements may have used any of our builds. Put on one zero, their energies agreed within 0.13 meV per atom in nine of ten, but about one magnetic run in fifty ended in another state."}, "notes": ["A learned potential took the relaxation's first steps, and DFT finished it. No distortion of lower symmetry was looked for, except any that an order of spins or orbitals brings, so the crystal may be unstable against one.", "The values with spin–orbit coupling rest on a further run, with no atom moved. All the others leave it out.", "The hull is built from a list of measured and predicted phases of these elements, in the same method. Most of those were relaxed by a learned potential and then loosely by DFT, which in a few left the potential's cell as it was.", "In our tests the cohesive energies of 22 transition metals missed by 0.4 eV per atom on average, and a compound carries its elements' errors in proportion.", "The states at the Fermi level are averaged over about 0.1 eV.", "A label such as B1 counts that element's sites, in the structure's order.", "The formation energy is relative to bcc Ta, fcc Rh and α-rhombohedral B.", "Our list of phases has no other structure of this formula, so none was compared."], "values": {"formation_energy_eV_per_atom": -0.558, "energy_above_hull_meV_per_atom": 113, "cohesive_energy_eV_per_atom": 7.0, "band_gap_eV": 0.0, "states_at_fermi_level_per_eV_per_atom": 0.46, "unenhanced_sommerfeld_coefficient_mJ_per_K2_per_mol_of_atoms": 1.1, "density_g_per_cm3": 11.93, "volume_Å3_per_atom": 10.63, "magnetic_order": "none", "formation_energy_with_spin_orbit_eV_per_atom": -0.555, "band_gap_with_spin_orbit_eV": 0.0, "states_at_fermi_level_with_spin_orbit_per_eV_per_atom": 0.47, "dimensions_of_bonding": 3, "is_polar": false, "nearest_neighbours_Å": {"B–B": 1.81, "Rh–B": 2.12, "Ta–B": 2.39}, "neighbours": {"Ta": "9 B (6 at 2.39 to 2.45 and 3 at 2.75 to 2.80 Å), 5 Rh (2 at 2.77, 2 at 2.84 and 1 at 3.19 Å) and 4 Ta (2 at 3.08 and 2 at 3.11 Å)", "Rh": "5 B at 2.12 to 2.37 Å, 4 Rh (2 at 2.70 and 2 at 3.11 Å) and 5 Ta (2 at 2.77, 2 at 2.84 and 1 at 3.19 Å)", "B1": "2 B at 1.81 Å (119° apart), 2 Rh at 2.12 and 2.14 Å and 5 Ta (2 at 2.40, 1 at 2.45 and 2 at 2.80 Å)", "B2": "2 B at 1.81 Å (119° apart), 3 Rh (2 at 2.27 and 1 at 2.37 Å) and 4 Ta (1 at 2.39, 2 at 2.43 and 1 at 2.75 Å)"}, "lowest_mixture_of_other_formulas": [{"formula": "TaRh2B2", "space_group": "P3_1", "share_of_atoms": 0.625, "formation_energy_eV_per_atom": -0.627, "structure_is_from": "our own calculations"}, {"formula": "Ta5B12", "space_group": "R-3m", "share_of_atoms": 0.266, "formation_energy_eV_per_atom": -0.711, "structure_is_from": "our own calculations"}, {"formula": "Ta3B4", "space_group": "Immm", "share_of_atoms": 0.109, "formation_energy_eV_per_atom": -0.827, "structure_is_from": "the Materials Project"}], "energy_above_that_mixture_meV_per_atom": 113}, "structure": {"cell": {"a": 6.305, "b": 3.114, "c": 8.665}, "sites": [["Ta", "4c", 0.1258, 0.25, 0.1232], ["Rh", "4c", 0.4968, 0.25, 0.8727], ["B", "4c", 0.1597, 0.25, 0.8414], ["B", "4c", 0.2532, 0.25, 0.4272]], "relaxed_in": "r²SCAN", "before_relaxation": {"source": "a calculated one from the Alexandria database", "space_group": "Pnma", "cell": {"a": 6.374, "b": 3.105, "c": 8.755}, "sites": [["Ta", "4c", 0.1246, 0.25, 0.1225], ["Rh", "4c", 0.4991, 0.25, 0.8715], ["B", "4c", 0.1611, 0.25, 0.8427], ["B", "4c", 0.2545, 0.25, 0.4269]]}}, "notes_on_the_results": {"notes": ["The relaxed crystal is itself among the listed phases, one built by analogy with a form of TaCoB₂.", "No lower state came from starting with parallel or opposed spins."]}, "run_times": {"relaxation_and_ground_state": ["The learned potential PET-MAD, first guess at the structure, which DFT may not use (16 atoms): 13 s on 4 vCPUs (AMD EPYC).", "r²SCAN single point, 3 runs (16 atoms): from 14 s (192 k-points, light settings) to 18 s (60 k-points, spin-polarised) on 4 vCPUs (Intel Xeon), summing to 46 s.", "r²SCAN single point, 9 runs: from 6 s (16 atoms, 192 k-points, spin-polarised, light settings) to 49 s (32 atoms, 96 k-points, spin-polarised, light settings) on 16 vCPUs, summing to 2.6 min.", "r²SCAN relaxation (16 atoms, 240 k-points, 8 steps): 8 s on 16 vCPUs (AMD EPYC).", "r²SCAN single point with band energies (16 atoms, 270 k-points, bands at 244 k-points): 12 s on 16 vCPUs (AMD EPYC).", "r²SCAN single point with density of states (16 atoms, 162 k-points, 1,296-point k-mesh for the density of states): 8 s on 16 vCPUs (AMD EPYC).", "r²SCAN+SOC single point with density of states (16 atoms, 162 k-points, 1,296-point k-mesh for the density of states): 28 s on 16 vCPUs (AMD EPYC).", "Together these used 60 vCPU-minutes."]}}